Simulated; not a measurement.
{"material": "amorphous Y₀.₇Zr₀.₃O₁.₄₁N₀.₁₆ on Si", "family": "amorphous insulators on silicon, germanium and other cubic channels", "design": {"channel": "Si", "host": "Y", "guest": "Zr", "share": 0.3, "nitrogen": 0.1}, "what": "one cell of amorphous Y₀.₇Zr₀.₃O₁.₄₁N₀.₁₆", "formula": "Y28Zr12N6O57", "method": "Quenched from the melt with the learned potential PET-MAD, which also gave the vibrations, and relaxed with its cell in r²SCAN (our DFT code). The gap with vibrations is from one snapshot, so its difference from the gap at rest is noisy. A gap is at Γ. It passes over one filled level for every 20 anions, and up to as many empty ones that are spread over fewer than ten atoms. The optical permittivity is from r²SCAN in VASP.", "check_against_measurements": {"summary": "This method failed its check, against internal photoemission from one group on 12 channels and photoemission from seven groups on silicon. Between channels, a change in the insulator's conduction edge over the channel's valence edge was 0.68 eV off (root mean square), where 0.5 was allowed and predicting no change gives 0.70. A change of insulator was 0.69 eV off for electrons, against 0.64, and 0.87 for holes, against 0.92. Without silica, both were about twice as far off as predicting no change. Against internal photoemission, the conduction edges of insulators other than silica lay 0.5 eV too low on silicon, on average, and 0.5 eV too high on germanium. Barriers for holes were 0.7 eV too high on average, and Al₂O₃'s and HfO₂'s on silicon 0.9 to 2.3 eV too high. Nine of the alloy channels weren't compared, SiGe among them. The channel's gap, which the barrier for electrons subtracts, is unchecked, as are the density, the permittivity and the bonds.", "properties": {}}, "caveats": ["By our own rule, a cell is partly crystallised if its cations' strongest Bragg peak is over half a perfect crystal's. Glassy ones have 0.15 to 0.4 of it, and some lie between.", "The hybrid's gaps of these glasses can miss those of real films by about 2 eV either way. Silica's is 9.9 eV against a measured 8.9 (Afanas'ev and Stesmans, 2000)."], "quench_ps": 13.8, "partly_crystallised": false, "density_g_cm3": 4.941, "optical_permittivity_zz": 4.19, "gap_ev": {"r2scan": 3.499, "hse06": 4.319, "dielectric_dependent_pbe0": 4.964, "dielectric_dependent_pbe0_with_vibrations": 4.984}, "cations": {"Y": {"anions_around": 6.393, "median_bond_angstrom": 2.316}, "Zr": {"anions_around": 5.5, "median_bond_angstrom": 2.085}}, "largest_force_left_ev_angstrom": 0.023, "structure_from_learned_potential": {"lattice_angstrom": [[11.561, 0.0, 0.0], [0.0, 11.561, 0.0], [0.0, 0.0, 11.561]], "sites_fractional": [["O", 0.1844, 0.1065, 0.9288], ["Y", 0.913, 0.6981, 0.5761], ["Y", 0.5213, 0.8951, 0.1003], ["Y", 0.9899, 0.6216, 0.2374], ["O", 0.8914, 0.6718, 0.0808], ["O", 0.952, 0.8831, 0.5357], ["O", 0.1566, 0.8507, 0.966], ["Y", 0.3032, 0.1182, 0.1066], ["Y", 0.0397, 0.5039, 0.7634], ["Zr", 0.2136, 0.2756, 0.8553], ["O", 0.0697, 0.9403, 0.7763], ["O", 0.9158, 0.2545, 0.2055], ["Y", 0.2691, 0.6199, 0.8712], ["Y", 0.5552, 0.0918, 0.3498], ["O", 0.8704, 0.755, 0.7597], ["O", 0.7163, 0.3844, 0.4905], ["O", 0.9323, 0.0647, 0.3808], ["O", 0.6822, 0.7052, 0.9028], ["Y", 0.8079, 0.3703, 0.7717], ["O", 0.0233, 0.105, 0.6136], ["Y", 0.6598, 0.5496, 0.5869], ["Y", 0.7498, 0.5747, 0.0228], ["O", 0.5745, 0.5699, 0.4076], ["O", 0.1122, 0.3232, 0.9907], ["N", 0.6084, 0.2218, 0.9944], ["Zr", 0.5569, 0.3075, 0.1445], ["O", 0.4163, 0.0164, 0.9625], ["Zr", 0.4078, 0.6072, 0.3745], ["O", 0.5773, 0.8867, 0.778], ["Y", 0.0359, 0.0072, 0.0352], ["N", 0.3349, 0.7252, 0.4824], ["O", 0.3498, 0.773, 0.7796], ["Y", 0.7646, 0.1174, 0.1246], ["N", 0.6844, 0.2568, 0.2517], ["O", 0.9016, 0.9773, 0.1641], ["O", 0.9036, 0.881, 0.945], ["O", 0.8497, 0.7648, 0.2931], ["Y", 0.2719, 0.9475, 0.848], ["O", 0.1546, 0.954, 0.432], ["O", 0.9174, 0.1619, 0.9806], ["N", 0.4366, 0.9809, 0.4667], ["Zr", 0.8077, 0.3415, 0.3506], ["Y", 0.6191, 0.2527, 0.5932], ["O", 0.355, 0.943, 0.1801], ["Zr", 0.3379, 0.322, 0.3523], ["O", 0.0455, 0.4582, 0.157], ["Y", 0.3555, 0.1307, 0.5784], ["O", 0.2223, 0.2719, 0.2247], ["O", 0.2742, 0.5959, 0.0586], ["Y", 0.9399, 0.1155, 0.7925], ["O", 0.3889, 0.7158, 0.2397], ["N", 0.6404, 0.6979, 0.1646], ["Zr", 0.7144, 0.6478, 0.3201], ["O", 0.3473, 0.301, 0.9706], ["O", 0.4906, 0.1799, 0.7246], ["O", 0.8572, 0.5225, 0.6786], ["O", 0.2095, 0.2249, 0.4571], ["O", 0.682, 0.1189, 0.4824], ["O", 0.8561, 0.4278, 0.9502], ["Y", 0.4733, 0.5975, 0.0965], ["O", 0.7956, 0.2075, 0.6863], ["O", 0.8139, 0.5062, 0.2769], ["O", 0.44, 0.1943, 0.2236], ["O", 0.7485, 0.6836, 0.4946], ["O", 0.2245, 0.2211, 0.6908], ["Y", 0.7968, 0.8314, 0.1171], ["Y", 0.8414, 0.0573, 0.5418], ["Y", 0.251, 0.7784, 0.1149], ["Zr", 0.7532, 0.8658, 0.8332], ["O", 0.0107, 0.3034, 0.7607], ["O", 0.5953, 0.4573, 0.0422], ["Y", 0.991, 0.8963, 0.331], ["Zr", 0.9595, 0.338, 0.059], ["O", 0.2219, 0.449, 0.8148], ["Y", 0.4339, 0.8353, 0.6069], ["O", 0.5419, 0.6747, 0.6671], ["Y", 0.5649, 0.076, 0.8702], ["O", 0.8076, 0.992, 0.733], ["O", 0.6836, 0.9536, 0.9828], ["Y", 0.3141, 0.8838, 0.3606], ["Zr", 0.519, 0.7175, 0.8336], ["O", 0.4187, 0.4331, 0.2054], ["Y", 0.5126, 0.3702, 0.881], ["N", 0.2883, 0.4814, 0.4015], ["O", 0.0895, 0.6908, 0.6799], ["O", 0.9627, 0.2942, 0.4462], ["O", 0.2778, 0.9668, 0.6569], ["O", 0.1099, 0.4486, 0.5982], ["O", 0.0776, 0.6283, 0.9002], ["Zr", 0.0869, 0.2831, 0.5791], ["O", 0.6266, 0.4046, 0.7295], ["O", 0.1357, 0.0541, 0.1822], ["O", 0.6448, 0.9894, 0.2128], ["Y", 0.2295, 0.4208, 0.1096], ["Y", 0.0654, 0.179, 0.3134], ["Y", 0.1771, 0.6043, 0.5173], ["O", 0.4607, 0.2494, 0.4661], ["O", 0.1093, 0.7755, 0.2302], ["O", 0.433, 0.7622, 0.9965], ["Zr", 0.1036, 0.9516, 0.5983], ["O", 0.0234, 0.6456, 0.4283], ["O", 0.4548, 0.557, 0.8872], ["Zr", 0.0183, 0.7806, 0.8485]]}, "structure_after_r2scan": {"lattice_angstrom": [[11.59, 0.186, -0.097], [0.186, 11.482, 0.012], [-0.097, 0.012, 11.569]], "sites_fractional": [["O", 0.1844, 0.1076, 0.9299], ["Y", 0.9138, 0.6981, 0.5743], ["Y", 0.523, 0.8917, 0.1017], ["Y", 0.9897, 0.6208, 0.239], ["O", 0.8882, 0.6673, 0.0835], ["O", 0.9553, 0.884, 0.5364], ["O", 0.1602, 0.8503, 0.9612], ["Y", 0.303, 0.1186, 0.106], ["Y", 0.0398, 0.5037, 0.768], ["Zr", 0.2152, 0.2746, 0.8557], ["O", 0.0714, 0.9437, 0.7734], ["O", 0.9158, 0.2544, 0.2056], ["Y", 0.2696, 0.6224, 0.8676], ["Y", 0.5548, 0.0868, 0.3519], ["O", 0.872, 0.7543, 0.7559], ["O", 0.7176, 0.381, 0.4904], ["O", 0.9231, 0.0685, 0.3777], ["O", 0.6844, 0.7019, 0.9034], ["Y", 0.811, 0.3718, 0.7678], ["O", 0.0248, 0.1068, 0.6105], ["Y", 0.664, 0.5511, 0.5851], ["Y", 0.7479, 0.5707, 0.0284], ["O", 0.5756, 0.5752, 0.4065], ["O", 0.1098, 0.3304, 0.9829], ["N", 0.6089, 0.2175, 0.9993], ["Zr", 0.5536, 0.305, 0.1462], ["O", 0.4164, 0.0174, 0.9625], ["Zr", 0.4061, 0.6053, 0.3765], ["O", 0.5762, 0.8861, 0.7781], ["Y", 0.0367, 0.0035, 0.0371], ["N", 0.3322, 0.727, 0.482], ["O", 0.3504, 0.7725, 0.7765], ["Y", 0.7657, 0.1178, 0.1285], ["N", 0.6829, 0.2548, 0.255], ["O", 0.9041, 0.9742, 0.1631], ["O", 0.9058, 0.8785, 0.9435], ["O", 0.8478, 0.765, 0.2939], ["Y", 0.2742, 0.9479, 0.8482], ["O", 0.1498, 0.963, 0.4277], ["O", 0.9213, 0.1612, 0.9799], ["N", 0.4337, 0.9792, 0.4646], ["Zr", 0.8089, 0.3412, 0.3491], ["Y", 0.6185, 0.2537, 0.5935], ["O", 0.3565, 0.9412, 0.1791], ["Zr", 0.3364, 0.3204, 0.3519], ["O", 0.0445, 0.4568, 0.1563], ["Y", 0.3566, 0.1332, 0.5793], ["O", 0.2192, 0.2732, 0.2243], ["O", 0.2752, 0.5966, 0.0557], ["Y", 0.9437, 0.1142, 0.7909], ["O", 0.3842, 0.7116, 0.24], ["N", 0.6374, 0.7029, 0.163], ["Zr", 0.7124, 0.6532, 0.3199], ["O", 0.3475, 0.3001, 0.9733], ["O", 0.4917, 0.1879, 0.7289], ["O", 0.8567, 0.5246, 0.6751], ["O", 0.2113, 0.2261, 0.4578], ["O", 0.6734, 0.1073, 0.4927], ["O", 0.8547, 0.426, 0.9487], ["Y", 0.4708, 0.5963, 0.0974], ["O", 0.8001, 0.2086, 0.6817], ["O", 0.8105, 0.5075, 0.2774], ["O", 0.4387, 0.1926, 0.2252], ["O", 0.7477, 0.6892, 0.4954], ["O", 0.2255, 0.221, 0.6914], ["Y", 0.7971, 0.8315, 0.1146], ["Y", 0.8413, 0.0573, 0.5429], ["Y", 0.2485, 0.7783, 0.1152], ["Zr", 0.7541, 0.8641, 0.8319], ["O", 0.0119, 0.304, 0.7582], ["O", 0.5938, 0.4546, 0.0454], ["Y", 0.9863, 0.8948, 0.3331], ["Zr", 0.9601, 0.3348, 0.0582], ["O", 0.2247, 0.4498, 0.8121], ["Y", 0.434, 0.8348, 0.6061], ["O", 0.5428, 0.6726, 0.6678], ["Y", 0.5642, 0.0742, 0.873], ["O", 0.8076, 0.993, 0.7368], ["O", 0.684, 0.9498, 0.9831], ["Y", 0.3106, 0.8872, 0.3584], ["Zr", 0.5201, 0.7156, 0.8342], ["O", 0.4151, 0.434, 0.2087], ["Y", 0.5143, 0.3673, 0.8793], ["N", 0.2916, 0.4801, 0.4104], ["O", 0.0932, 0.6906, 0.6845], ["O", 0.9653, 0.2967, 0.4442], ["O", 0.2797, 0.9691, 0.6568], ["O", 0.102, 0.4523, 0.5986], ["O", 0.0775, 0.6294, 0.9033], ["Zr", 0.0864, 0.2852, 0.5793], ["O", 0.6286, 0.4056, 0.7298], ["O", 0.1386, 0.0545, 0.1809], ["O", 0.6472, 0.9881, 0.2129], ["Y", 0.2265, 0.4222, 0.1055], ["Y", 0.0676, 0.1734, 0.3173], ["Y", 0.1806, 0.604, 0.5231], ["O", 0.4605, 0.2472, 0.4667], ["O", 0.1031, 0.7776, 0.2236], ["O", 0.432, 0.7626, 0.9949], ["Zr", 0.1074, 0.9525, 0.5963], ["O", 0.0289, 0.6529, 0.4286], ["O", 0.4555, 0.5562, 0.8857], ["Zr", 0.0212, 0.7827, 0.8437]]}, "run_times": ["r²SCAN and HSE06 on the channel's crystal in our DFT code (8 atoms): 26 s on 16 vCPUs (Intel Xeon).", "melt, quench and vibrations of the glass with PET-MAD, 6 runs (103 atoms): 880 to 2,681 s each on 4 vCPUs (AMD EPYC, Intel Xeon).", "r²SCAN relaxation of the glass in our DFT code, 6 runs (103 atoms): 172 to 468 s each on 16 vCPUs (AMD EPYC, Intel Xeon).", "levels of the glass in our DFT code, once with HSE06 and twice with dielectric-dependent PBE0, 6 runs (103 atoms): 331 to 553 s each on 16 vCPUs (AMD EPYC, Intel Xeon).", "melt and quench of the insulator on the channel with PET-MAD, 10 runs (214 atoms): 528 to 1,082 s each on 16 vCPUs (AMD EPYC, Intel Xeon).", "r²SCAN relaxation of the stack in our DFT code, 10 runs (214 atoms): 134 to 259 s each on 16 vCPUs (AMD EPYC, Intel Xeon)."]}